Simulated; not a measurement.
{"formula": "AgPdIrO4", "space_group": "Imma", "property": "plasma frequency and Fermi velocity", "method": {"name": "r²SCAN", "program": "The DFT code and BoltzTraP2 26.3.1", "known_error": "In our tests on 28 metals, its plasma frequencies missed the measured ones by 13% in the median and were mostly too high, most of all in the magnets Fe and FeSn, at 1.7 and 2.6 times the measured."}, "notes": ["BoltzTraP2 interpolated the bands from 272 irreducible k-points. The sums over the Fermi surface are at 300 K, without spin–orbit coupling. The plasma frequency is Drude's, unscreened. All electrons are taken to have one mean free path λ, which isn't calculated. Correlations that make electrons heavier are left out.", "These are the figures of the magnetic order that is given, and can change much with that order.", "The remaining notes are on the crystal's structure and ground state.", "Without a U, r²SCAN can turn an insulating oxide or halide with moments into a metal.", "r²SCAN can give a metal moments that are too large, or that the real one lacks, and can choose the wrong order."], "caution": "The crystal's structure or ground state is in some doubt; see the notes after the results.", "values": {"plasma_frequency_eV": 1.24, "rms_fermi_velocity_1e5_m_per_s": 1.49, "resistivity_times_mean_free_path_1e-16_ohm_m2": 53.2, "lowest_plasma_frequency_eV": 0.65, "highest_plasma_frequency_eV": 1.49, "resistivity_times_mean_free_path_along_best_axis_1e-16_ohm_m2": 37.3, "resistivity_times_mean_free_path_along_worst_axis_1e-16_ohm_m2": 146}, "structure": {"cell": {"a": 5.517, "b": 6.111, "c": 10.813}, "sites": [["Ag", "4e", 0, 0.25, 0.6735], ["Pd", "4c", 0.25, 0.25, 0.25], ["Ir", "4a", 0, 0, 0], ["O", "8h", 0, 0.0354, 0.182], ["O", "8i", 0.2192, 0.25, 0.9789]], "relaxed_in": "r²SCAN", "starting_structure": "a calculated one from the Alexandria database"}, "ground_state": {"method": "r²SCAN", "program": "dft", "energy_above_hull_meV_per_atom": 121, "magnetic_order": "antiferromagnetic"}, "notes_on_the_results": {"notes": ["The plasma frequency is 1.49 eV along a, 1.41 along b and 0.65 along c, with a root mean square of 1.24. On their own k-mesh, these sums have 0.35 states per eV and atom at the Fermi level.", "The resistivity times λ is 37.3 × 10⁻¹⁶ Ω m² along a, 43.9 along b and 146 along c, with a harmonic mean of 53.2.", "The remaining notes are on the crystal's structure and ground state.", "The moments vanish in a run with spin–orbit coupling, so the magnetic order that is given may exist only without it."]}, "run_times": {"this_property": ["r²SCAN single point with band energies, 7 runs (28 atoms, 288 k-points, spin-polarised): from 34 s (bands at 50 k-points) to 4.3 min (bands at 160 k-points) on 16 vCPUs, summing to 15 min.", "BoltzTraP2, band interpolation and Boltzmann transport, 3 runs (28 atoms, 24 bands): from 4 s (50 irreducible k-points) to 6 s (272 irreducible k-points) on 4 vCPUs (AMD EPYC), summing to 14 s.", "Together these used 3.9 vCPU-hours."]}}